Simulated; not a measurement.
{"material": "amorphous Ga₂O₃", "defect": "O vacancy", "method": "These results are calculated by density functional theory, in the hybrid HSE06 unless a key names another functional. The film is modelled by 6 periodic cells, with no surface, which were chosen from 8 for a low energy and a wide gap. First the learned potential PET-MAD-S 1.6 quenched them from the melt at about 50 K/ps, with springs to keep hot anions from pairing. r²SCAN then aged each by keeping whichever of over 100 local disturbances lowered it, and r²SCAN+rVV10 relaxed it to zero stress. Plain r²SCAN then relaxed its atoms once more. Each site is a random O atom of a cell. The film only relaxes about the defect, and isn't melted or annealed with it. The search can move the defect by a bond or more, and to another place at each charge. Our plane-wave PAW DFT code relaxed each charge at fixed volume and spin, first in r²SCAN (500 eV) from distorted starts and from the neighbouring charges' structures, and then in HSE06 (450 eV) from the best of those, at the k-point (¼, ¼, ¼), with Γ too for the band edges. Spin–orbit coupling and zero-point motion are left out. Charged cells have Kumagai and Oba's correction, and vertical levels that of Gake et al., both in our own code, with the film's dielectric constants from perturbation theory in r²SCAN, at Γ in one to three of its cells.", "known_error": "In our tests, mostly on vacancies, H and main-group guests in oxides and nitrides, a site's thermodynamic level in HSE06 moved by 0.05 eV in VASP at the same structures (root mean square), by 0.2 in a cell four times as large, and by 0.2 with 60% more starts, which moved a mean of six sites by 0.1. Most hardly moved, and a few by 1 eV or more. Those starts moved HSE06's vertical levels by 0.4 eV, and formation energies in both HSE06 and r²SCAN by 0.2, apart from two sites in Si₃N₄. Where we compared them, HSE06's gaps of such cells lay from about 1.5 eV under measured ones (SiO₂ and AlN) to about 1 over (Nb₂O₅), so whether a level near an edge is in a real film's gap isn't settled.", "check_against_measurements": "In HSE06, eleven vertical levels in amorphous oxides were 0.9 eV from measured absorption, photoemission and detrapping energies (root mean square), which misses our bar of 0.6, though an absorption also has the attraction that these leave out. The error in a change was 1.2 eV, against 2.1 for predicting none. HSE06's thermodynamic levels in two silicate glasses failed against redox potentials in melts: under 80% of pairs were in order, and changes were worse than predicting none. A melt compensates each charge and these cells don't, and the errors follow the defect's charge, by about 1 eV for each unit.", "definitions": "A level is the Fermi level at which two relaxed charges are equal in energy, whatever barrier lies between them. A vertical level keeps the atoms of its first charge, and has no attraction between electron and hole. Each method's edges are its own highest filled and lowest empty levels of the same cell with nothing added. They can be tail states, and they and the film's own traps can lie on the miscoordinated atoms that a fast quench leaves. U is the level at which a charge gains an electron less that at which it loses one. It is given only at sites where every carrier is on or beside the defect, so its mean needn't be the difference of the mean levels. A carrier counts as spread if under about half of it lies in a sphere of 15 atoms' volume. So small a cell can't hold a shallow, hydrogen-like state. A state with no unpaired electron is spin-restricted. Each method has its own state of each charge, which is the lowest that it found, except that one with a spread carrier has to be 0.7 eV lower to count, and one with a carrier trapped elsewhere 0.5 eV. Charges that weren't tried can be lower, as the film itself can trap further carriers. A bond is any contact within 0.45 Å of the covalent radii's sum that no third atom bridges at over 80°. Formation energies have the Fermi level at the method's own valence edge, and exchange atoms with O₂ molecules. They leave out what the glass itself gained, where undoing the defect shows a gain. That as first relaxed is of the vacancy where it was made, with no search. An atom's spin or share is that in its Voronoi cell.", "charges_tried": ["+2", "+1", "0", "−1", "−2"], "site": "5 of 6", "place_angstrom": [2.37, 3.75, 6.66], "bonds_of_the_O_that_was_there_in_r2scan": "Ga at 1.85, Ga at 1.88, Ga at 1.96 Å", "the_host_cells_atoms_by_number_of_bonds_in_r2scan": {"Ga": {"4": 17, "5": 22, "6": 3}, "O": {"2": 1, "3": 54, "4": 8}}, "structure_before_relaxing_made_from_the_r2scan_host": {"lattice_angstrom": [[10.882, 0.037, -0.084], [0.038, 10.499, -0.013], [-0.081, -0.012, 10.532]], "positions_angstrom": {"Ga1": [6.39, 2.27, 8.42], "Ga2": [7.03, 3.82, 4.78], "Ga3": [2.25, 4.35, 4.91], "Ga4": [0.13, 8.71, 8.74], "Ga5": [3.5, 2.39, 10.21], "Ga6": [4.71, 9.32, 2.86], "Ga7": [4.74, 5.57, 3.38], "Ga8": [6.81, 8.85, 5.44], "Ga9": [7.49, 9.39, 2.06], "Ga10": [9.65, 9.71, 4.56], "Ga11": [5.75, 0.45, 0.28], "Ga12": [3.3, 2.16, 6.96], "Ga13": [8.71, 1.4, 6.09], "Ga14": [9.72, 4.22, 1.78], "Ga15": [6.18, 3.78, 1.15], "Ga16": [8.01, 6.52, 3.33], "Ga17": [10.08, 4.19, 5.67], "Ga18": [5.25, 7.58, 8.38], "Ga19": [0.63, 6.13, 3.08], "Ga20": [3.73, 9.44, 6.24], "Ga21": [4.33, 2.37, 3.46], "Ga22": [3.18, 7.29, 1.44], "Ga23": [5.77, 1.2, 5.47], "Ga24": [9.52, 2.74, 8.77], "Ga25": [3.07, 5.84, 9.56], "Ga26": [6.02, 7.25, 0.77], "Ga27": [4.87, 4.76, 6.8], "Ga28": [2.9, 10.19, 8.76], "Ga29": [0.58, 1.2, -0.06], "Ga30": [8.49, 0.08, 9.2], "Ga31": [8.65, 1.69, 1.49], "Ga32": [2.4, 0.4, 1.94], "Ga33": [0.32, 1.85, 3.88], "Ga34": [8.45, 7.88, 9.49], "Ga35": [7.88, 5.08, 9.71], "Ga36": [0.38, 5.89, -0.16], "Ga37": [10.35, 8.97, 1.28], "Ga38": [7.83, 6.4, 6.58], "Ga39": [0.29, 7.05, 6.09], "Ga40": [1.63, 9.01, 3.83], "Ga41": [1.24, 3.59, 8.26], "Ga42": [2.48, 4.13, 1.76], "O43": [3.3, 8.77, 4.62], "O44": [4.2, 0.75, 2.54], "O45": [6.68, 0.57, 9.2], "O46": [1.09, 10.23, 9.18], "O47": [3.31, 4.25, 0.1], "O48": [1.93, 6.86, 0.17], "O49": [5.47, 10.03, 6.07], "O50": [6.59, 7.87, 9.62], "O51": [7.78, 3.4, 8.97], "O52": [6.71, 4.86, 6.34], "O53": [6.95, 1.89, 6.66], "O54": [4.81, 3.92, 2.36], "O55": [4.06, 1.87, 5.28], "O56": [8.02, 7.46, 4.92], "O57": [10.19, 2.4, 2.28], "O58": [9.59, 5.05, 0.06], "O59": [0.23, 2.86, 9.76], "O60": [0.67, 10.34, 1.18], "O61": [6.36, 7.61, 6.83], "O62": [7.96, 3.42, 1.56], "O63": [9.43, 1.32, -0.16], "O64": [10.18, 0.94, 4.99], "O65": [4.86, 3.08, 7.71], "O66": [0.5, 3.53, 4.64], "O67": [2.97, 9.03, 2.12], "O68": [3.84, 8.72, 7.99], "O69": [7.64, 7.46, 1.82], "O70": [0.21, 8.63, 5.06], "O71": [11.5, 7.93, 2.47], "O72": [10.33, 7.66, 10.18], "O73": [4.34, 5.92, 8.11], "O74": [3.88, 0.43, 10.1], "O75": [8.68, 3.15, 5.12], "O76": [9.2, 9.07, 8.25], "O77": [1.01, 7.71, 7.57], "O78": [4.12, 4.98, 5.07], "O79": [0.69, 4.83, 1.65], "O80": [9.24, 1.18, 7.84], "O81": [6.21, 2.33, 4.04], "O82": [9.22, -0.9, 2.78], "O83": [6.7, 5.23, 3.6], "O84": [2.81, 5.82, 2.65], "O85": [6.5, 5.37, 0.25], "O86": [10.45, 3.56, 7.34], "O87": [1.27, 6.02, 4.84], "O88": [5.7, 9.27, 1.15], "O89": [4.94, 7.18, 2.47], "O90": [2.6, 3.2, 3.38], "O91": [2.5, 2.25, 8.68], "O92": [1.51, 0.41, 3.61], "O93": [8.66, 9.34, 0.27], "O94": [6.35, 9.35, 3.68], "O95": [9.68, 5.94, 6.08], "O96": [2.8, 0.35, 7.02], "O97": [7.14, 0.73, 1.64], "O98": [4.34, 7.11, -0.1], "O99": [8.36, 6.29, 8.43], "O100": [9.62, 5.59, 3.08], "O101": [5.41, 2.44, 10.53], "O102": [2.17, 1.97, 0.94], "O103": [1.34, 5.28, 8.9], "O104": [8.18, 10.11, 5.59]}}, "gap_in_hse06_ev": 3.75, "gap_in_r2scan_ev": 2.52, "levels": [{"charges": "+2/+1", "above_valence_edge_in_hse06_ev": 3.19, "below_conduction_edge_in_hse06_ev": 0.56, "above_valence_edge_in_r2scan_ev": 2.26}, {"charges": "+1/0", "above_valence_edge_in_hse06_ev": 2.35, "below_conduction_edge_in_hse06_ev": 1.4, "above_valence_edge_in_r2scan_ev": 1.45}, {"charges": "0/−1", "above_valence_edge_in_hse06_ev": 4.62, "below_conduction_edge_in_hse06_ev": -0.86, "above_valence_edge_in_r2scan_ev": 3.58, "notes_on_hse06": ["Here it lies above the conduction edge, so charge −1 is at best metastable."]}, {"charges": "−1/−2", "above_valence_edge_in_hse06_ev": 4.02, "below_conduction_edge_in_hse06_ev": -0.27, "above_valence_edge_in_r2scan_ev": 3.12, "notes_on_hse06": ["Here it lies above the conduction edge, so charge −2 is at best metastable."]}, {"charges": "+2/0", "above_valence_edge_in_hse06_ev": 2.77, "below_conduction_edge_in_hse06_ev": 0.98, "above_valence_edge_in_r2scan_ev": 1.85}, {"charges": "0/−2", "above_valence_edge_in_hse06_ev": 4.32, "below_conduction_edge_in_hse06_ev": -0.57, "above_valence_edge_in_r2scan_ev": 3.35, "notes_on_hse06": ["Here it lies above the conduction edge, so charge −2 is at best metastable."]}], "vertical_levels": [{"from_charge": "+1", "to_charge": "+2", "above_valence_edge_in_hse06_ev": 1.18, "below_conduction_edge_in_hse06_ev": 2.57}, {"from_charge": "+1", "to_charge": "0", "above_valence_edge_in_hse06_ev": 3.67, "below_conduction_edge_in_hse06_ev": 0.08}, {"from_charge": "0", "to_charge": "+1", "above_valence_edge_in_hse06_ev": 0.85, "below_conduction_edge_in_hse06_ev": 2.9}, {"from_charge": "−1", "to_charge": "0", "above_valence_edge_in_hse06_ev": 3.16, "below_conduction_edge_in_hse06_ev": 0.6}, {"from_charge": "−2", "to_charge": "−1", "above_valence_edge_in_hse06_ev": 2.43, "below_conduction_edge_in_hse06_ev": 1.33}], "u_by_charge_in_hse06_ev": {"+1": -0.85, "0": 2.27, "−1": -0.6}, "neutral_formation_energy_as_first_relaxed_in_hse06_ev": 4.25, "neutral_formation_energy_as_first_relaxed_in_r2scan_ev": 4.43, "states_in_hse06": [{"charge": "+2", "unpaired_electrons": 0, "lowest_of_the_charges_tried_at_fermi_levels": "below 2.77 eV", "formation_energy_in_hse06_ev": -1.29, "formation_energy_in_r2scan_ev": 0.72, "correction_included_in_hse06_ev": 0.46, "unpaired_electrons_tried_in_either_method": [0], "starts": {"HSE06": 2, "r²SCAN": 10}, "largest_force_ev_per_angstrom": 0.014, "relaxed_positions_of_atoms_that_moved_over_0.15_angstrom": {"Ga3": [2.28, 4.6, 4.46], "Ga4": [0.04, 8.83, 8.6], "Ga10": [9.68, 9.89, 4.47], "Ga12": [3.42, 1.99, 6.95], "Ga17": [10.18, 4.22, 5.79], "Ga19": [0.3, 6.22, 3.06], "Ga28": [2.89, 10.03, 8.74], "Ga31": [8.72, 1.56, 1.65], "Ga33": [0.48, 1.93, 4.0], "Ga36": [0.31, 6.05, -0.3], "Ga41": [1.07, 3.68, 8.53], "O48": [1.91, 6.58, 0.39], "O57": [10.22, 2.4, 2.45], "O59": [0.18, 2.88, 9.92], "O64": [10.29, 1.03, 5.09], "O66": [0.84, 3.49, 5.08], "O71": [11.33, 7.97, 2.41], "O72": [10.37, 7.78, 10.04], "O74": [3.92, 0.5, 9.87], "O77": [0.99, 7.85, 7.47], "O79": [0.64, 4.75, 1.93], "O82": [9.17, -0.6, 2.69], "O84": [2.92, 5.61, 2.78], "O86": [10.4, 3.64, 7.5], "O87": [1.16, 6.13, 4.72], "O90": [2.53, 3.07, 3.27], "O91": [2.48, 2.58, 8.4], "O100": [9.45, 5.56, 3.08], "O102": [2.21, 1.87, 0.79], "O103": [1.36, 5.43, 8.8]}}, {"charge": "+1", "unpaired_electrons": 1, "carriers": "on or beside the defect", "formation_energy_in_hse06_ev": 1.91, "formation_energy_in_r2scan_ev": 2.98, "correction_included_in_hse06_ev": 0.1, "atoms_with_most_spin": [{"atom": "Ga3", "spin": 0.27, "from_where_the_vacancy_was_made_angstrom": 1.8, "bonds": "O at 1.93, O at 1.93, O at 1.94, O at 1.96 Å"}, {"atom": "Ga12", "spin": 0.23, "from_where_the_vacancy_was_made_angstrom": 1.8, "bonds": "O at 1.84, O at 1.86, O at 1.86, O at 1.97 Å"}], "unpaired_electrons_tried_in_either_method": [1], "starts": {"HSE06": 1, "r²SCAN": 17}, "largest_force_ev_per_angstrom": 0.025, "relaxed_positions_of_atoms_that_moved_over_0.15_angstrom": {"Ga6": [4.78, 9.41, 2.71], "Ga10": [9.52, 9.6, 4.57], "Ga41": [1.09, 3.65, 8.53], "O43": [3.08, 8.59, 4.78], "O49": [5.37, 10.0, 5.94], "O59": [0.16, 2.85, 9.9], "O66": [0.62, 3.32, 4.93], "O74": [3.93, 0.52, 9.95], "O87": [1.22, 5.88, 4.88], "O91": [2.49, 2.51, 8.54]}}, {"charge": "0", "unpaired_electrons": 0, "carriers": "on or beside the defect", "lowest_of_the_charges_tried_at_fermi_levels": "above 2.77 eV", "formation_energy_in_hse06_ev": 4.25, "formation_energy_in_r2scan_ev": 4.43, "shortest_new_or_shortened_unbridged_contacts_between_the_films_cations": ["Ga3–Ga12 at 2.56 Å"], "unpaired_electrons_tried_in_either_method": [0, 2], "starts": {"HSE06": 2, "r²SCAN": 24}, "largest_force_ev_per_angstrom": 0.013, "relaxed_positions_of_atoms_that_moved_over_0.15_angstrom": {"Ga3": [2.29, 4.11, 5.12], "Ga12": [3.16, 2.33, 6.74], "Ga41": [1.13, 3.6, 8.46], "O55": [4.05, 1.71, 5.18], "O87": [1.29, 5.87, 4.95], "O91": [2.53, 2.46, 8.57]}}, {"charge": "−1", "unpaired_electrons": 1, "carriers": "on or beside the defect", "formation_energy_in_hse06_ev": 8.87, "formation_energy_in_r2scan_ev": 8.01, "correction_included_in_hse06_ev": 0.17, "O_atoms_that_moved_over_1.2_angstrom_and_may_have_moved_the_defect": 1, "shortest_new_or_shortened_unbridged_contacts_between_the_films_cations": ["Ga7–Ga27 at 2.63 Å"], "atoms_with_most_spin": [{"atom": "Ga3", "spin": 0.29, "from_where_the_vacancy_was_made_angstrom": 1.8, "bonds": "O at 1.86, O at 1.90, O at 1.97, O at 2.02 Å"}, {"atom": "Ga27", "spin": 0.14, "from_where_the_vacancy_was_made_angstrom": 3.5, "bonds": "O at 1.92, O at 1.94, O at 2.04, Ga at 2.63 Å"}], "unpaired_electrons_tried_in_either_method": [1], "starts": {"HSE06": 1, "r²SCAN": 24}, "largest_force_ev_per_angstrom": 0.046, "relaxed_positions_of_atoms_that_moved_over_0.15_angstrom": {"Ga5": [3.74, 2.5, 10.04], "Ga7": [4.31, 5.74, 3.63], "Ga11": [5.78, 0.58, 0.43], "Ga12": [3.37, 2.28, 7.07], "Ga15": [6.24, 3.92, 1.54], "Ga18": [5.15, 7.66, 8.56], "Ga27": [5.0, 6.0, 6.15], "Ga28": [2.92, 10.39, 8.75], "O43": [3.19, 8.69, 4.71], "O44": [4.17, 0.75, 2.71], "O45": [6.74, 0.61, 9.34], "O52": [6.63, 4.95, 6.2], "O54": [4.65, 4.1, 2.56], "O55": [4.14, 2.17, 5.37], "O61": [6.19, 7.53, 6.79], "O62": [8.05, 3.43, 1.43], "O65": [4.75, 2.7, 8.32], "O68": [3.85, 8.87, 8.04], "O73": [4.29, 6.06, 7.94], "O78": [2.34, 3.78, 6.71], "O83": [6.92, 5.01, 3.34], "O84": [2.66, 5.9, 2.58], "O90": [2.45, 3.1, 3.32], "O91": [2.35, 2.18, 8.75], "O97": [7.26, 0.7, 1.73], "O101": [5.39, 2.46, 11.06]}}, {"charge": "−2", "unpaired_electrons": 0, "carriers": "on or beside the defect", "formation_energy_in_hse06_ev": 12.89, "formation_energy_in_r2scan_ev": 11.13, "correction_included_in_hse06_ev": 0.56, "shortest_new_or_shortened_unbridged_contacts_between_the_films_cations": ["Ga12–Ga33 at 2.58 Å", "Ga3–Ga41 at 2.73 Å"], "unpaired_electrons_tried_in_either_method": [0], "starts": {"HSE06": 1, "r²SCAN": 42}, "largest_force_ev_per_angstrom": 0.049, "relaxed_positions_of_atoms_that_moved_over_0.15_angstrom": {"Ga3": [2.14, 4.81, 5.73], "Ga5": [3.46, 2.34, 9.86], "Ga8": [6.85, 9.04, 5.42], "Ga10": [9.77, 9.93, 4.45], "Ga12": [2.13, 1.71, 6.21], "Ga17": [10.05, 4.37, 5.58], "Ga19": [0.7, 5.95, 3.25], "Ga20": [3.84, 9.38, 6.15], "Ga21": [4.19, 2.29, 3.52], "Ga23": [5.46, 1.59, 5.96], "Ga28": [2.9, 10.1, 8.61], "Ga33": [0.73, 2.09, 4.08], "Ga39": [0.23, 7.27, 6.12], "Ga41": [1.27, 3.7, 8.06], "O43": [3.44, 8.74, 4.51], "O49": [5.47, 10.21, 6.05], "O53": [7.09, 1.86, 6.77], "O55": [3.77, 1.83, 5.29], "O59": [0.33, 2.82, 9.6], "O61": [6.41, 7.77, 6.87], "O64": [10.13, 1.19, 4.81], "O65": [5.04, 2.99, 7.56], "O66": [0.57, 4.1, 4.48], "O70": [0.25, 8.82, 5.11], "O74": [4.04, 0.48, 9.7], "O81": [5.97, 2.48, 4.35], "O86": [10.43, 3.66, 7.23], "O87": [1.41, 6.43, 4.95], "O90": [2.38, 2.8, 3.06], "O91": [2.54, 2.36, 8.2], "O95": [9.68, 6.11, 6.1], "O96": [2.54, -0.01, 6.86], "O102": [2.25, 1.7, 0.61]}}]}